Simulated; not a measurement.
{"step": "SiI2OH* → SiI2* + OH*", "face": "Mo₅Si₃(110)", "about": "Part of a network of reactions for the thermal atomic layer deposition of Mo5Si3 on itself. The slab was cut from the crystal at rev-vdW-DF2's lattice (a = 9.661, c = 4.905 Å), and is 6.8 Å thick, with its lowest 39% of atoms held and Si outermost. In rev-vdW-DF2 it had the lowest surface energy of 18 endings of 3 low-index faces that aren't polar, each in its smallest cell, at chemical potentials midway between those of the film's equilibria with its two neighbouring solids. In rev-vdW-DF2's tests of this slab with Cl, CO and an adatom, a finer k-mesh than the energies' moved an energy of adsorption by up to 0.01 eV (0.7%), a wider cell (where the site was the same) by 0.010 eV (0.5%), and more held layers by 0.11 eV (5.8%), where the percentages are of those energies' mean size.", "method": "Plane-wave PAW DFT in our DFT code. rev-vdW-DF2 made the structures and vibrations, from starts that learned potentials proposed, and r²SCAN+rVV10, optB88-vdW and RPBE are single points on those structures. optB88-vdW is close kin to rev-vdW-DF2, so their agreement shows little, and RPBE has no dispersion, so it binds large fragments too weakly. A star marks what is adsorbed. Each fragment is alone in its cell on a clean face, where a film that grows is crowded and rough. Energies are electronic, with no zero-point energy unless they say so. The slab is Mo30Si24, with its lowest 21 atoms held, in a cell of 1.01 nm² by 22.5 Å, with a dipole correction. Its k-mesh is 2×2 shifted for structures and 3×3 for energies, which are extrapolated from a Gaussian smearing of 0.2 eV. Each energy had a search for lower electronic states. rev-vdW-DF2's also tested for a magnet, and the other methods have spin only where it found one. Wavenumbers are with the slab held still, so by the reduced mass the stretch of a bond to one of its atoms is too low, by up to about half where that atom is much the lighter. Reactants and products are each at their lowest found, and apart, from runs that aren't among those timed here. Atoms count as bonded within 1.22 times the sum of their covalent radii plus 0.1 Å, and hollows of different stacking aren't told apart.", "search": "The learned potential PET-MAD began 18 scans and 40 guesses with the bonds half made, and refined the lowest, which it also tried at 24 other places. Another learned potential climbed from 32 copies of the lowest tops. DFT tried 2 of the lowest paths, and a lower one may exist. Moves between sites and conformers are taken to be faster than the step. One calculator jumped between all these structures, which is the likely cause of any warning on its trajectory's energy.", "known_errors": ["Against 15 barriers of small molecules on Ru, Rh, Ir and NiAl, derived from measurements (three are those of functionals that match molecular beams, one of them RPBE), the mean absolute error was 0.41 eV (46% of the mean size) in rev-vdW-DF2, 0.50 (55%) in r²SCAN+rVV10, 0.35 (39%) in optB88-vdW and 0.16 (18%) in RPBE. On average rev-vdW-DF2 put the 7 from the gas 0.56 eV (77%) too low, the 5 splittings on the surface 0.29 eV (31%) too low and the 3 recombinations 0.28 eV (22%) too high. In rev-vdW-DF2, 29 differences between them of over 0.2 eV (0.87 on average) were 58% off, and 86% had the right sign. So rev-vdW-DF2 missed our pass mark (0.2 eV and 25%, with differences under 50% off and 85% right in sign). RPBE met it. Trends between faces are barely tested. No measured case had a halogen, a precursor or a large ligand, or was on Mo or a silicide.", "A random 162 steps were searched again on PET-MAD alone, about three times as hard and from another seed. In rev-vdW-DF2 its top was over 0.1 eV lower (about 14% of a typical barrier) in 24, and that much higher in 11. Only 10 of the lower ones were converged saddles that lead to the products, and those were at most 0.5 eV lower.", "As a test of the program alone, VASP made r²SCAN+rVV10 single points on the same structures for 1099 steps of smaller fragments without spin. Its barriers differed from our DFT code's by a mean 0.004 eV (0.6% of their mean size), and by at most 0.03."], "outcome": "The top is a saddle that was converged on DFT's forces, with a negative curvature along its mode. DFT relaxations from its two sides gave the structures before and after it. Those could stop at 0.05 eV/Å, so either may be a shelf and no true minimum.", "top_above_the_reactants_eV": {"rev-vdW-DF2": 0.53, "r²SCAN+rVV10": 0.59, "optB88-vdW": 0.55, "RPBE": 0.41, "range": "0.18 eV, 35% of their mean size (0.06 eV without RPBE)"}, "reaction_energy_eV": {"rev-vdW-DF2": -0.12, "r²SCAN+rVV10": -0.11, "optB88-vdW": -0.12, "RPBE": -0.14, "range": "0.03 eV, 24% of their mean size (0.01 eV without RPBE)", "signs": "agree"}, "rates": {"about": "By transition-state theory, at kT/h over the highest in free energy of the top and the two sides, with no tunnelling, diffusion or count of equivalent paths. Where two fragments meet, a constant is per site, and is to be multiplied by both coverages. The adsorbate's atoms vibrate harmonically on a rigid slab, with imaginary modes and those under 50 cm⁻¹ raised to that, which understates the entropy of what is loosely bound.", "°C": [200, 300, 400], "forward": {"rev-vdW-DF2_zero_point_change_to_the_top_eV": -0.03, "rev-vdW-DF2_prefactor_over_the_top_at_300_°C_per_s": "6.7e+12", "log10_rate_constant_per_s": {"rev-vdW-DF2": [7.4, 8.4, 9.1], "r²SCAN+rVV10": [6.8, 7.9, 8.7], "optB88-vdW": [7.2, 8.2, 8.9], "RPBE": [8.7, 9.4, 10.0], "range": [1.9, 1.5, 1.3], "range_without_RPBE": [0.6, 0.5, 0.4]}}, "backward": {"rev-vdW-DF2_zero_point_change_to_the_top_eV": -0.03, "rev-vdW-DF2_prefactor_over_the_top_at_300_°C_per_s": "7.9e+12", "log10_rate_constant_per_s": {"rev-vdW-DF2": [6.2, 7.4, 8.2], "r²SCAN+rVV10": [5.7, 7.0, 7.9], "optB88-vdW": [6.0, 7.2, 8.1], "RPBE": [7.2, 8.3, 9.0], "range": [1.5, 1.3, 1.1], "range_without_RPBE": [0.5, 0.4, 0.3]}}}, "in_rev-vdW-DF2": {"apart": {"SiI2OH*": "O to 1 Mo; Si to 2 Mo", "SiI2*": "Si to 2 Mo", "OH*": "O to 2 Mo"}, "along_the_path": {"before": {"eV_against_the_top_on_the_structures_mesh": -0.14, "parting_O1–Si3_Å": 1.87, "bonded": "O to 1 Si; Si to 1 Mo and 1 Si"}, "top": {"eV_against_the_top_on_the_structures_mesh": 0.0, "parting_O1–Si3_Å": 2.39, "bonded": "O to 1 Si; Si to 1 Mo"}, "after": {"eV_against_the_top_on_the_structures_mesh": -0.56, "parting_O1–Si3_Å": 3.75, "bonded": "O to 1 Si; Si to 2 Mo"}}, "at_the_top": {"bonds_to_the_slab_Å": {"O1–Si(s)": [1.73], "Si3–Mo(s)": [2.42]}, "own_bonds_Å": {"O1–H2": 0.98, "Si3–I4": 2.49, "Si3–I5": 2.5}, "bader_charge_e": -0.77, "bader_charges_e": {"O1": -1.38, "H2": 0.57, "Si3": 0.92, "I4": -0.44, "I5": -0.44}, "work_function_eV": {"clean": 4.92, "with_it": 4.77}, "d_band_centre_of_the_bonded_atoms_when_clean_eV": -0.32, "largest_move_of_a_slab_atom_Å": 0.11, "wavenumbers_cm-1": "164i 18 28 30 59 65 115 162 195 326 350 396 562 854 3593", "structure_Å": "O1 0.00 0.00 1.77; H2 0.75 -0.19 2.37; Si3 -2.11 -1.08 1.46; I4 -3.43 0.22 3.12; I5 -1.37 -3.11 2.73; Si(s) 0.32 0.05 0.07; Mo(s) -2.04 -0.61 -0.91"}}, "run_times": ["a search for a fragment's poses with the learned potential PET-MAD (59 atoms): 263 s on 16 vCPUs (AMD EPYC).", "a search for a step's saddles with the learned potential PET-MAD (59 atoms): 839 s on 16 vCPUs (AMD EPYC).", "rev-vdW-DF2 search for a saddle and its ends in our DFT code, with the learned potential PET-MAD choosing the steps (59 atoms): 580 s on 16 vCPUs (Intel Xeon).", "rev-vdW-DF2 relaxation of a slab in our DFT code (54 atoms): 20 s on 16 vCPUs (AMD EPYC).", "rev-vdW-DF2 single point on a slab in our DFT code, with a search for lower electronic states, 3 runs (54 to 59 atoms): 14 to 153 s each on 16 vCPUs (AMD EPYC, Intel Xeon).", "r²SCAN+rVV10 single point on a slab in our DFT code, with a search for lower electronic states, 2 runs (54 to 59 atoms): 105 to 123 s each on 16 vCPUs (Intel Xeon).", "optB88-vdW single point on a slab in our DFT code, with a search for lower electronic states, 2 runs (54 to 59 atoms): 19 to 35 s each on 16 vCPUs (AMD EPYC).", "RPBE single point on a slab in our DFT code, with a search for lower electronic states, 2 runs (54 to 59 atoms): 16 to 56 s each on 16 vCPUs (AMD EPYC, Intel Xeon).", "searches for saddles and their ends with a learned potential, and not DFT (59 atoms): 23 s on one shared H100.", "rev-vdW-DF2 force constants of an adsorbate by finite differences in our DFT code (59 atoms): 307 s on 16 vCPUs (Intel Xeon)."]}